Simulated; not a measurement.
{"step": "Al(CH3CH(CH2)CH3)2Cl* → Al(CH3CH(CH2)CH3)2* + Cl*", "abbreviations": {"CH3CH(CH2)CH3": "isobutyl, C4H9"}, "face": "IrAl(110)", "about": "Part of a network of reactions for the thermal atomic layer deposition of IrAl on itself. The slab was cut from the crystal at rev-vdW-DF2's lattice (a = 3.006 Å), and is 6.5 Å thick, with its lowest 50% of atoms held and Al and Ir outermost. In rev-vdW-DF2 it had the lowest surface energy, by only 1 to 3%, of 8 endings of 5 low-index faces that aren't polar, each in its smallest cell, at chemical potentials midway between those of the film's equilibria with its two neighbouring solids. In rev-vdW-DF2's tests of this slab with Cl, CO and an adatom, a finer k-mesh than the energies' moved an energy of adsorption by up to 0.04 eV (2.2%), a wider cell (where the site was the same) by 0.02 eV (1.0%), and more held layers by 0.08 eV (4.1%), where the percentages are of those energies' mean size.", "method": "Plane-wave PAW DFT in our DFT code. rev-vdW-DF2 made the structures and vibrations, from starts that learned potentials proposed, and r²SCAN+rVV10, optB88-vdW and RPBE are single points on those structures. optB88-vdW is close kin to rev-vdW-DF2, so their agreement shows little, and RPBE has no dispersion, so it binds large fragments too weakly. A star marks what is adsorbed. Each fragment is alone in its cell on a clean face, where a film that grows is crowded and rough. Energies are electronic, with no zero-point energy unless they say so. The slab is Al56Ir56, with its lowest 56 atoms held, in a cell of 1.79 nm² by 25 Å, with a dipole correction. Its k-mesh is 2×2 shifted for structures and 2×2 shifted for energies, which are extrapolated from a Gaussian smearing of 0.2 eV. Each energy had a search for lower electronic states. rev-vdW-DF2's also tested for a magnet, and the other methods have spin only where it found one. Wavenumbers are with the slab held still, so by the reduced mass the stretch of a bond to one of its atoms is too low, by up to about half where that atom is much the lighter. Reactants and products are each at their lowest found, and apart, from runs that aren't among those timed here. Free molecules and solids were relaxed in rev-vdW-DF2 too, in cells and meshes of their own, and each method has one cutoff for them and the slab. Atoms count as bonded within 1.22 times the sum of their covalent radii plus 0.1 Å, and hollows of different stacking aren't told apart.", "search": "The learned potential PET-MAD began 18 scans and 40 guesses with the bonds half made, and refined the lowest, which it also tried at 24 other places. Another learned potential climbed from 32 copies of the lowest tops. DFT tried 3 of the lowest paths, and a lower one may exist. Moves between sites and conformers are taken to be faster than the step. One calculator jumped between all these structures, which is the likely cause of any warning on its trajectory's energy.", "known_errors": ["Against 15 barriers of small molecules on Ru, Rh, Ir and NiAl, derived from measurements (three are those of functionals that match molecular beams, one of them RPBE), the mean absolute error was 0.41 eV (46% of the mean size) in rev-vdW-DF2, 0.50 (55%) in r²SCAN+rVV10, 0.35 (39%) in optB88-vdW and 0.16 (18%) in RPBE. On average rev-vdW-DF2 put the 7 from the gas 0.56 eV (77%) too low, the 5 splittings on the surface 0.29 eV (31%) too low and the 3 recombinations 0.28 eV (22%) too high. In rev-vdW-DF2, 29 differences between them of over 0.2 eV (0.87 on average) were 58% off, and 86% had the right sign. So rev-vdW-DF2 missed our pass mark (0.2 eV and 25%, with differences under 50% off and 85% right in sign). RPBE met it. Trends between faces are barely tested. No measured case had a halogen, a precursor or a large ligand, or was on Mo or a silicide.", "In all 26 whole reactions that were checked against tabulated enthalpies (of metal halides, carbonyls and RuO₄), all four methods put the way from the gaseous precursor to the film too far uphill, by a mean 1.6 to 1.9 eV a molecule (47% to 57% of the mean size). Their spread doesn't show this error, and how it's shared among the steps is unknown.", "A random 162 steps were searched again on PET-MAD alone, about three times as hard and from another seed. In rev-vdW-DF2 its top was over 0.1 eV lower (about 14% of a typical barrier) in 24, and that much higher in 11. Only 10 of the lower ones were converged saddles that lead to the products, and those were at most 0.5 eV lower.", "As a test of the program alone, VASP made r²SCAN+rVV10 single points on the same structures for 1099 steps of smaller fragments without spin. Its barriers differed from our DFT code's by a mean 0.004 eV (0.6% of their mean size), and by at most 0.03."], "outcome": "The top is a saddle that was converged on DFT's forces, with a negative curvature along its mode. DFT relaxations from its two sides gave the structures before and after it. Those could stop at 0.05 eV/Å, so either may be a shelf and no true minimum. The saddle's mode hardly changes the reacting Al–Cl distance, so it's mainly another motion, such as a turn, a slide or an approach to the slab.", "top_above_the_reactants_eV": {"rev-vdW-DF2": 0.18, "r²SCAN+rVV10": 0.12, "optB88-vdW": 0.19, "RPBE": 0.17, "range": "0.07 eV, 42% of their mean size (0.07 eV without RPBE)"}, "top_above_the_free_molecule_eV": {"rev-vdW-DF2": -2.07, "r²SCAN+rVV10": -2.5, "optB88-vdW": -2.07, "RPBE": -0.05, "range": "2.45 eV, 146% of their mean size (0.43 eV without RPBE)", "signs": "agree"}, "rates": {"about": "By transition-state theory, at kT/h over the highest in free energy of the top and the two sides, with no tunnelling, diffusion or count of equivalent paths. Where two fragments meet, a constant is per site, and is to be multiplied by both coverages. The adsorbate's atoms vibrate harmonically on a rigid slab, with imaginary modes and those under 50 cm⁻¹ raised to that, which understates the entropy of what is loosely bound.", "°C": [200, 300, 400], "forward": {"rev-vdW-DF2_zero_point_change_to_the_top_eV": 0.0, "rev-vdW-DF2_prefactor_over_the_top_at_300_°C_per_s": "2.3e+12", "log10_rate_constant_per_s": {"rev-vdW-DF2": [10.5, 10.8, 11.0], "r²SCAN+rVV10": [11.1, 11.3, 11.5], "optB88-vdW": [10.3, 10.7, 10.9], "RPBE": [10.5, 10.8, 11.1], "range": [0.8, 0.6, 0.6], "range_without_RPBE": [0.8, 0.6, 0.6]}}, "backward": {"rev-vdW-DF2_zero_point_change_to_the_top_eV": -0.01, "rev-vdW-DF2_prefactor_over_the_top_at_300_°C_per_s": "7.9e+11", "log10_rate_constant_per_s": {"rev-vdW-DF2": [11.2, 11.3, 11.4], "r²SCAN+rVV10": [12.2, 12.1, 12.1], "optB88-vdW": [11.0, 11.2, 11.3], "RPBE": [10.5, 10.7, 10.9], "range": [1.7, 1.4, 1.2], "range_without_RPBE": [1.2, 0.9, 0.8]}}, "from_the_gas": {"about": "Of an ideal gas that is trapped at every collision, and then either leaves or takes this step, on 15 sites a nm².", "collisions_per_site_and_s_at_10_Pa": [6100.0, 5500.0, 5100.0], "log10_chance_per_collision": {"rev-vdW-DF2": [0.0, 0.0, 0.0], "r²SCAN+rVV10": [0.0, 0.0, 0.0], "optB88-vdW": [0.0, 0.0, 0.0], "RPBE": [-5.8, -6.0, -6.0], "range": [5.8, 6.0, 6.0], "range_without_RPBE": [0.0, 0.0, 0.0]}}}, "in_rev-vdW-DF2": {"apart": {"Al(CH3CH(CH2)CH3)2Cl*": "Al to 1 Al and 1 Ir; Cl to 1 Al and 1 Ir", "Al(CH3CH(CH2)CH3)2*": "Al to 1 Ir", "Cl*": "Cl to 2 Al and 1 Ir"}, "along_the_path": {"before": {"eV_against_the_top_on_the_structures_mesh": -0.15, "parting_Al1–Cl28_Å": 2.72, "bonded": "Al to 1 Ir; H to 1 Ir; Cl to 1 Al and 1 Ir"}, "top": {"eV_against_the_top_on_the_structures_mesh": 0.0, "parting_Al1–Cl28_Å": 3.99, "bonded": "Al to 1 Ir; Cl to 1 Al and 1 Ir"}, "after": {"eV_against_the_top_on_the_structures_mesh": -0.05, "parting_Al1–Cl28_Å": 4.16, "bonded": "Al to 1 Ir; Cl to 1 Al and 1 Ir"}}, "at_the_top": {"bonds_to_the_slab_Å": {"Al1–Ir(s)": [2.45], "Cl28–Al(s)": [2.36], "Cl28–Ir(s)": [2.59]}, "own_bonds_Å": {"Al1–C2": 2.0, "C2–C5": 1.52, "C5–H6": 1.17, "C5–C7": 1.53, "C5–C11": 1.52, "Al1–C15": 2.0, "C15–C18": 1.52, "C18–H19": 1.17, "C18–C20": 1.52, "C18–C24": 1.53}, "bader_charge_e": 0.09, "bader_charges_e": {"Al1": 2.07, "C2": -0.65, "C5": 0.06, "C7": 0.02, "C11": 0.02, "C15": -0.65, "C18": 0.05, "C20": 0.02, "C24": 0.02, "Cl28": -0.62}, "work_function_eV": {"clean": 5.18, "with_it": 4.66}, "d_band_centre_of_the_bonded_atoms_when_clean_eV": -1.7, "largest_move_of_a_slab_atom_Å": 0.13, "wavenumbers_cm-1": "20 34 50 53 62 75 108 111 129 134 140 164 187 210 214 241 251 263 280 290 340 348 378 385 441 447 542 603 613 641 805 810 875 877 931 934 943 950 976 999 1023 1028 1091 1097 1129 1138 1139 1144 1209 1212 1239 1242 1341 1342 1358 1359 1378 1382 1415 1417 1426 1427 1438 1441 1442 1444 2095 2169 2872 2894 2906 2909 2913 2915 2925 2936 2968 2972 2978 2979 2981 2984 2986 2994", "structure_Å": "Al1 0.00 0.00 2.30; C2 1.58 0.60 3.37; H3 2.30 -0.25 3.31; H4 1.27 0.66 4.43; C5 2.28 1.89 2.98; H6 2.35 1.91 1.82; C7 3.73 1.99 3.46; H8 4.31 1.12 3.14; H9 4.22 2.90 3.06; H10 3.76 2.04 4.56; C11 1.47 3.12 3.37; H12 0.45 3.09 2.95; H13 1.37 3.17 4.47; H14 1.94 4.05 3.04; C15 -1.46 -0.70 3.47; H16 -0.97 -1.04 4.40; H17 -2.02 0.22 3.75; C18 -2.42 -1.78 2.98; H19 -2.50 -1.69 1.82; C20 -1.89 -3.18 3.27; H21 -1.85 -3.34 4.36; H22 -0.88 -3.33 2.86; H23 -2.55 -3.95 2.84; C24 -3.86 -1.61 3.47; H25 -4.52 -2.37 3.01; H26 -4.26 -0.62 3.22; H27 -3.90 -1.73 4.56; Cl28 -3.45 1.95 1.86; Ir(s) -0.08 0.13 -0.14; Al(s) -2.48 0.93 -0.04; Ir(s) -5.01 1.98 -0.21"}}, "notes": ["Whatever has over nine atoms other than H is in a wider cell than the rest. Each energy is taken against its own cell's clean slab.", "No barrier was sought between the gas and its adsorbed state."], "doubts": ["Some of these results are doubtful; see the notes after them."], "notes_on_the_results": {"doubts": ["On a rigid slab the saddle has no imaginary mode, so its lowest one is left out of the rates."]}, "run_times": ["a search for a fragment's poses with the learned potential PET-MAD (140 atoms): 1,085 s on 16 vCPUs (AMD EPYC).", "a search for a step's saddles with the learned potential PET-MAD (140 atoms): 2,170 s on 16 vCPUs (Intel Xeon).", "rev-vdW-DF2 search for a saddle and its ends in our DFT code, with the learned potential PET-MAD choosing the steps, 2 runs (140 atoms): 829 to 1,809 s each on 16 vCPUs (AMD EPYC, Intel Xeon).", "rev-vdW-DF2 relaxation of a slab in our DFT code (112 atoms): 81 s on 16 vCPUs (AMD EPYC).", "rev-vdW-DF2 single point on a slab in our DFT code, with a search for lower electronic states, 3 runs (112 to 140 atoms): 57 to 543 s each on 16 vCPUs (AMD EPYC).", "r²SCAN+rVV10 single point on a slab in our DFT code, with a search for lower electronic states, 2 runs (112 to 140 atoms): 245 to 360 s each on 16 vCPUs (AMD EPYC, Intel Xeon).", "optB88-vdW single point on a slab in our DFT code, with a search for lower electronic states, 2 runs (112 to 140 atoms): 75 to 82 s each on 16 vCPUs (AMD EPYC).", "RPBE single point on a slab in our DFT code, with a search for lower electronic states, 2 runs (112 to 140 atoms): 50 to 145 s each on 16 vCPUs (AMD EPYC, Intel Xeon).", "searches for saddles and their ends with a learned potential, and not DFT (140 atoms): 18 s on one shared H100.", "rev-vdW-DF2 force constants of an adsorbate by finite differences in our DFT code, 5 runs (140 atoms): 802 to 2,601 s each on 16 vCPUs (AMD EPYC, Intel Xeon)."]}